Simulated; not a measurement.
{"formula": "BaAs2P", "space_group": "C2/m", "property": "lattice thermal conductivity", "of": {"temperature_K": 600}, "method": {"name": "the phonons' Boltzmann equation with three-phonon, four-phonon and isotope scattering, and wave-like tunnelling between branches, on forces from r²SCAN+rVV10", "program": "The DFT code, phono3py 4.13 and FourPhonon 1.3, with our own scripts for the force constants", "known_error": "In our test of r²SCAN near 300 K on 44 crystals that are bonded in three dimensions, it lay typically 13% above single crystals' measured values and 50% above polycrystals', and one in ten was off by a factor of 2."}, "notes": ["The crystal is taken as perfectly ordered, and any mixing of its elements on one kind of site, as in a solid solution, would usually lower the conductivity, and greatly if their masses differ widely.", "The conductivity is a mean over directions, for the perfect lattice as it is at 0 K, whether or not that survives to this temperature.", "The force constants were fitted to the forces in 178 randomly displaced supercells, with Born charges found by perturbation theory with r²SCAN.", "The strongest bonds set the cubic forces' share, which says little of a loosely held atom.", "The carriers' medians are weighted by the heat that each mode carries, and that of the free path needn't be the product of the other two. These medians follow whichever modes still carry the heat, so more scattering can raise them.", "Branches are counted from the lowest at each wavevector.", "The phonons' mesh has 1,350 wavevectors, and a listed mode's share of the heat is that of all its equivalent wavevectors together. The modes nearest Γ also stand for the longer waves that the mesh misses, so their shares, and those of the lowest frequencies, depend on the mesh.", "Tunnelling between branches is in the conductivity, and is left out of the shares of the heat and of the medians.", "Wavevectors q are in the reciprocal axes of the conventional cell."], "caution": "Some of these results are doubtful; see the notes after them.", "structure": {"cell": {"a": 11.794, "b": 7.95, "c": 4.952, "beta": 113.24}, "sites": [["Ba", "4i", 0.173, 0, 0.3244], ["As", "8j", 0.0922, 0.2627, 0.7281], ["P", "4i", 0.4064, 0, 1.0011]], "relaxed_in": "r²SCAN+rVV10", "starting_structure": "a calculated one, made by putting other elements into a structure from the Materials Project or the Crystallography Open Database and relaxing it with the learned potential PET-OMat"}, "values": {"conductivity_W_per_m_K": 1.1, "conductivity_by_axis_W_per_m_K": {"a": 1.1, "b": 1.1, "c": 1.4}, "principal_conductivities_W_per_m_K": [0.93, 1.1, 1.4], "isotopically_pure_conductivity_W_per_m_K": 1.1, "conductivity_in_100_nm_grains_W_per_m_K": 0.93, "conductivity_by_axis_within_one_100_nm_grain_W_per_m_K": {"a": 0.94, "b": 0.89, "c": 1.1}, "frequency_below_which_heat_is_carried_in_100_nm_grains_cm-1": {"50%": 45, "90%": 97}, "percent_of_heat_by_the_lowest_three_branches_in_100_nm_grains": 70, "lattice_thermal_diffusivity_mm2_per_s": 0.75, "isochoric_heat_capacity_MJ_per_m3_K": 1.52, "heat_carriers": {"median_free_path_nm": 13, "median_speed_km_per_s": 2.0, "median_lifetime_ps": 5.6, "percent_of_heat_capacity_that_carries_half_the_heat": 1.1}, "frequency_below_which_heat_is_carried_cm-1": {"50%": 40, "90%": 92}, "percent_of_heat_by_frequency_cm-1": {"0 to 20": 19, "20 to 40": 30, "40 to 60": 24, "60 to 80": 11, "80 to 100": 9, "100 to 120": 3, "over 120": 4}, "percent_of_heat_by_branch": {"1": 28, "2": 21, "3": 26, "4": 3, "5": 2, "6": 3, "7 to 24": 16}, "modes_that_carry_the_most_heat": [{"branch": 3, "at": "q = (0, 1/9, 0)", "equivalent_wavevectors": 2, "frequency_cm-1": 18, "speed_km_per_s": 3.9, "lifetime_ps": 40, "percent_of_heat": 2.8}, {"branch": 1, "at": "q = (0, 0, 1/15)", "equivalent_wavevectors": 2, "frequency_cm-1": 11, "speed_km_per_s": 2.5, "lifetime_ps": 76, "percent_of_heat": 2.1}, {"branch": 3, "at": "q = (0, 0, 1/15)", "equivalent_wavevectors": 2, "frequency_cm-1": 19, "speed_km_per_s": 3.9, "lifetime_ps": 25, "percent_of_heat": 1.8}, {"branch": 3, "at": "q = (1/5, 0, −1/15)", "equivalent_wavevectors": 2, "frequency_cm-1": 25, "speed_km_per_s": 4.0, "lifetime_ps": 20, "percent_of_heat": 1.8}, {"branch": 3, "at": "q = (1/5, 0, 0)", "equivalent_wavevectors": 2, "frequency_cm-1": 22, "speed_km_per_s": 3.5, "lifetime_ps": 22, "percent_of_heat": 1.6}, {"branch": 1, "at": "q = (0, 1/9, 1/15)", "equivalent_wavevectors": 4, "frequency_cm-1": 13, "speed_km_per_s": 1.9, "lifetime_ps": 48, "percent_of_heat": 1.5}, {"branch": 3, "at": "q = (0, 1/9, 1/15)", "equivalent_wavevectors": 4, "frequency_cm-1": 27, "speed_km_per_s": 4.0, "lifetime_ps": 10, "percent_of_heat": 1.3}, {"branch": 3, "at": "q = (1/5, 1/9, 0)", "equivalent_wavevectors": 4, "frequency_cm-1": 28, "speed_km_per_s": 3.6, "lifetime_ps": 11, "percent_of_heat": 1.2}], "heat_capacity_weighted_anharmonic_linewidth_percent_of_frequency": 4.0, "that_linewidth_without_four_phonon_scattering_percent": 2.5, "cubic_forces_at_classical_thermal_displacements_percent_of_harmonic": 26, "four_phonon_percent_of_heat_carrying_phonons_scattering": 11, "tunnelling_percent_of_conductivity": 10}, "ground_state": {"method": "r²SCAN+rVV10", "program": "dft", "energy_above_hull_meV_per_atom": 11, "magnetic_order": "none"}, "notes_on_the_results": {"notes": ["The direction of the lowest principal value lies 20° from the normal to b and c.", "The conductivity would be 13% higher without four-phonon scattering, and 1% lower in the relaxation-time approximation.", "Our own correction for the longest sound waves, which phono3py's mesh samples poorly, gives 10% of the conductivity.", "The grains' walls are taken to scatter every phonon. The conductivity in grains includes 0.12 W/(m K) of tunnelling, which was calculated again with the walls' scattering added to the modes' widths. The values by axis within one grain include tunnelling.", "Tunnelling isn't calculated again for the mean values without four-phonon scattering and with one isotope of each element, but is held at 0.12 W/(m K).", "By the fitted force constants, the lowest optical mode at Γ is 56 cm⁻¹, with 71% of its kinetic energy on As and 25% on Ba; and the lowest mode of the waves that double the cell, at q = (1, 0, 1/2), is 35 cm⁻¹, with 52% of its kinetic energy on As and 41% on Ba. Under 40 cm⁻¹ the fit can be off by tens of cm⁻¹, and can hide a weak instability. A mode can be low because its atoms are heavy, so these shares needn't show which atom is held most loosely.", "A separate calculation of its harmonic spectrum, by frozen waves, found no imaginary mode at its own wavevectors.", "The remaining notes are on the crystal's structure and ground state.", "At its size, the gap in r²SCAN+rVV10 is typically 20 to 40% too narrow, by our tests, and can be under half the real one."]}, "run_times": {"this_property": ["Drawing of randomly displaced supercells: 2 s on 4 vCPUs (AMD EPYC).", "r²SCAN+rVV10 single point, 146 runs: from 6 s (32 atoms, 2×2×2 k-mesh) to 23 s (40 atoms, 16 k-points) on 16 vCPUs (AMD EPYC), summing to 26 min.", "r²SCAN+rVV10 single point, 36 runs (24 atoms): from 14 s (8 k-points) to 21 s (12 k-points) on 4 vCPUs (AMD EPYC), summing to 11 min.", "r²SCAN DFPT permittivity and Born charges with their ground state (8 atoms, 120 k-points, further k-points of its own for the field's response): 4 s on one H100 GPU.", "phono3py and FourPhonon, phonon Boltzmann transport with three-phonon scattering and randomly sampled four-phonon processes, after a fit of force constants to given forces (8 atoms, 1,350 three-phonon q-points): 10 min on 16 vCPUs (AMD EPYC).", "Together these used 10 vCPU-hours and 4 s of an H100."]}}